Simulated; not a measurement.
{"material": "amorphous Si₆₀B₃₀Al₁₀ oxynitride with 17% N", "family": "silicate glasses and oxynitrides", "design": {"base": "Si", "second": "Al", "second_percent": 10, "third": "B", "third_percent": 30, "fourth": null, "fourth_percent": 0, "nitrogen": 17}, "nominal_atomic_percent": {"Al": 3.76, "B": 11.28, "N": 10.61, "O": 51.79, "Si": 22.56}, "method": "The learned potential PET-MAD-S 1.6 cooled 6 melts of about 100 atoms (starting temperature 4100 to 4500 K) at 110 to 120 K/ps, with its pressure corrected to DFT's, to 45% of their starting temperature, and then to 300 K in a few ps. r²SCAN+rVV10 then relaxed each glass's atoms and volume at 0 K. Springs kept the hot anions from pairing. So fast a quench leaves more disorder than a real glass has, and the composition may really crystallise or unmix. VASP then calculated the cells in r²SCAN+rVV10 at one k-point, without spin. A cell counts as relaxed if no force is over 0.15 eV/Å. A learned potential proposes how the ions follow a strain or a field, and directions in which it slides are pinned. That can leave one cell's modulus a fifth too high. The moduli are Voigt's averages, an upper bound. Neighbours are counted within 1.32 times the cation's usual distance to its three nearest anions, and their means are over the cations. The mean bond length averages each kind of bond's median. The formation energy is from the elements' crystals and molecules, whose runs had their own cutoff and k-meshes, with no correction. The electrons' responses are plain r²SCAN's. The spectrum is of independent electrons on a finer mesh, with the empty bands raised by HSE06's shift. Tauc's line is fitted where α is 30,000 to 200,000 per cm, and no gap is given where it ends well below the cells' lowest transitions. The index is at 633 nm, from ε∞ in a finite field, with that spectrum's dispersion.", "check_against_measurements": {"summary": "Against measurements on dense films and bulk glasses of oxides and oxynitrides, this method's mean error, and its root-mean-square error in a change, were: density 1% low and 5% (45 cases); Young's modulus 18% low and 21% (29 cases); index 1% high and 3% (34 cases); dielectric constant κ 3% low and 37% (76 cases); Tauc gap 13% low and 23% (31 cases, and 1 with no value). Over amorphous materials of all sorts, they were 1% high and 2% for 50 bond lengths, and 1% high and 13% for 53 coordination numbers. No formation energy or thermal conductivity was compared.", "properties": {"density": {"bar": "met", "least_change_taken_as_resolved": "12%"}, "Young's modulus": {"bar": "missed, with an error in a change of 21% (23% among films), against a bar of 11% and 64% for predicting no change", "least_change_taken_as_resolved": "26%"}, "refractive index": {"bar": "missed, with an error in a change of 4.1% among films, against a bar of 3.5% and 19% for predicting no change", "least_change_taken_as_resolved": "7%"}, "dielectric constant κ": {"bar": "missed, with an error in a change of 37% (45% among films), against a bar of 15% and 90% for predicting no change", "least_change_taken_as_resolved": "45%"}, "Tauc gap": {"bar": "missed, with an error in a change of 23%, against a bar of 9% and 39% for predicting no change", "least_change_taken_as_resolved": "26%"}, "mean bond length": {"bar": "missed, with an error in a change of 2.7% among films, against a bar of 2% and 22% for predicting no change", "least_change_taken_as_resolved": "4%"}, "mean coordination number": {"bar": "missed, with an error in a change of 13% (15% among films), against a bar of 10% and 69% for predicting no change", "least_change_taken_as_resolved": "17%"}}}, "caution": "Some of these results are doubtful; see the notes after them.", "density_g_per_cm3": {"mean": 2.322, "standard_error": 0.046, "cells": 6}, "youngs_modulus_gpa": {"mean": 78.452, "standard_error": 6.399, "cells": 6}, "refractive_index": {"mean": 1.577, "standard_error": 0.014, "cells": 4}, "static_dielectric_constant": {"mean": 4.702, "standard_error": 0.16, "cells": 4}, "tauc_gap_ev": {"mean": 5.741, "standard_error": 0.247, "cells": 4}, "mean_coordination": {"mean": 3.677, "standard_error": 0.015, "cells": 6}, "mean_bond_length_angstrom": {"mean": 1.595, "standard_error": 0.003, "cells": 6}, "formation_energy_ev_per_atom": {"mean": -2.479, "standard_error": 0.009, "cells": 6}, "reuss_lower_bound_on_youngs_modulus_gpa": 64.018, "neighbours": {"Al": {"N": {"number": 0.727, "median_distance_angstrom": 1.852}, "O": {"number": 3.182, "median_distance_angstrom": 1.74}}, "B": {"N": {"number": 0.912, "median_distance_angstrom": 1.449}, "O": {"number": 2.044, "median_distance_angstrom": 1.367}}, "N": {"Al": {"number": 0.25, "median_distance_angstrom": 1.852}, "B": {"number": 0.969, "median_distance_angstrom": 1.449}, "Si": {"number": 1.703, "median_distance_angstrom": 1.724}}, "O": {"Al": {"number": 0.225, "median_distance_angstrom": 1.74}, "B": {"number": 0.447, "median_distance_angstrom": 1.367}, "Si": {"number": 1.399, "median_distance_angstrom": 1.624}}, "Si": {"N": {"number": 0.801, "median_distance_angstrom": 1.724}, "O": {"number": 3.199, "median_distance_angstrom": 1.624}}}, "spectrum": {"note": "Near and below the gap it includes the defect states that so fast a quench leaves.", "photon_energy_ev": [4.7, 5.2, 5.7, 6.2, 6.7, 7.2, 7.7, 8.2, 8.7], "epsilon_2": [0.001, 0.014, 0.019, 0.044, 0.149, 0.283, 0.537, 0.631, 0.921]}, "notes_on_the_results": {"known_limit": "Over the 6 cells of amorphous Si₆₀B₃₀Al₁₀ oxynitride with 17% N, 4 of the 68 B atoms have only two neighbours. The learned potential's fast quench often leaves such atoms, so boron's coordination here, and the properties that depend on it, needn't be a real glass's.", "remarks": ["HSE06's highest filled and lowest empty levels at Γ, which may be a defect's, lie 5.05, 5.99, 4.64, 5.39 eV apart in the cells. It puts the six levels on each side of the gap 1.00 eV further apart, on average, than r²SCAN does.", "Tauc's line is fitted to the cells' mean r²SCAN spectrum of independent electrons, raised by that much, where α is 30,000 to 200,000 cm⁻¹. α first reaches 10,000 cm⁻¹ at 6.35 eV and 100,000 cm⁻¹ at 7.55 eV.", "The cells' own indices are 1.577, 1.593, 1.603, 1.537, and those cells' mean density is 2.359 g/cm³."]}, "run_times": ["melt and quench on the learned potential PET-MAD-S 1.6 (with VASP's single points, to correct its pressure), 6 runs (96 to 101 atoms): 5,562 to 8,901 s each on 4 vCPUs (AMD EPYC, Intel Xeon).", "r²SCAN+rVV10 relaxation in VASP, 6 runs (96 to 101 atoms): 171 to 415 s each on 16 vCPUs (AMD EPYC, Intel Xeon).", "r²SCAN response to a field in VASP, 4 runs (96 to 101 atoms): 456 to 1,747 s each on 16 vCPUs (AMD EPYC, Intel Xeon).", "r²SCAN response to a field in VASP (again, by damped steps, as the Born charges had missed their sum rule), 2 runs (101 atoms): 1,182 to 2,416 s each on 16 vCPUs (AMD EPYC).", "r²SCAN+rVV10 force constants in VASP, 4 runs (96 to 101 atoms): 378 to 687 s each on 16 vCPUs (AMD EPYC).", "r²SCAN+rVV10 elastic constants in VASP, 6 runs (96 to 101 atoms): 683 to 1,317 s each on 16 vCPUs (AMD EPYC, Intel Xeon).", "HSE06 levels in VASP, 4 runs (96 to 101 atoms): 100 to 133 s each on 16 vCPUs (AMD EPYC).", "r²SCAN optical spectrum in VASP, 4 runs (96 to 101 atoms): 382 to 510 s each on 16 vCPUs (AMD EPYC, Intel Xeon)."]}